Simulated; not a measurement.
{"formula": "Tl2Te3", "space_group": "Cc", "property": "the gap and the moments in a hybrid functional", "method": {"name": "a hybrid functional, starting from the crystal as relaxed in r²SCAN+rVV10", "program": "dft", "settings": {"hybrid": "PBE0"}, "run_in": "PBE0", "as_run": ["The DFT code calculated the crystal as relaxed in r²SCAN+rVV10, with no atom moved, in PBE0, which has 25% exact exchange at every range, with the rest of exchange and correlation from PBE."], "in_general": "Bands and any moments are made self-consistent in the hybrid from the ground state's magnetic order, with atoms held and without spin–orbit coupling. The less a crystal screens, the more exact exchange it needs. In our tests against 125 nonmagnetic solids' measured gaps, HSE06 was mostly nearer where PBE0 gave under 5 eV, which averaged 0.5 too wide. PBE0 was nearer above. Beyond 6.5 eV both fell short. The DFT code gives the levels and the moments, and our own scripts find the band edges among them.", "caveats": ["Spin–orbit coupling, which is left out, may narrow this gap. In our tests on 202 insulators with thallium, pooled over methods from PBE and r²SCAN to hybrids and G₀W₀, it took 0.15 eV off the gap in the median, and up to 1.0."]}, "notes": ["The DFT code calculated the crystal as relaxed in r²SCAN+rVV10, with no atom moved, in PBE0, which has 25% exact exchange at every range, with the rest of exchange and correlation from PBE."], "values": {"band_gap_by_PBE0_in_eV": 1.27}, "structure": {"cell": {"a": 12.005, "b": 6.732, "c": 10.298, "beta": 123}, "sites": [["Tl", "4a", 0, 0.0127, 0], ["Tl", "4a", 0.0747, 0.4112, 0.7403], ["Te", "4a", 0.266, 0.2326, 0.5206], ["Te", "4a", 0.2852, 0.3537, 0.1375], ["Te", "4a", 0.3308, 0.0511, 0.8013]], "relaxed_in": "r²SCAN+rVV10", "starting_structure": "a calculated one from the Materials Project"}, "notes_on_the_results": {"notes": ["Band gap (PBE0): 1.27 eV, indirect, from a point near k = (0.42, 0, −0.56) to a point near k = (0, 0.44, 0). The least direct gap is 1.76 eV, at a point near k = (0.15, 0.54, −0.01). Spin–orbit coupling, which is left out, may narrow this gap. In our tests on 202 insulators with thallium, pooled over methods from PBE and r²SCAN to hybrids and G₀W₀, it took 0.15 eV off the gap in the median, and up to 1.0. r²SCAN+rVV10's own gap is 0.51 eV, and its least direct gap is 0.86 eV. Here k is in the reciprocal axes of the conventional cell."]}, "run_times": {"this_calculation": ["PBE0 single point (10 atoms, 48 k-points): 32 s on 16 vCPUs (AMD EPYC).", "PBE0 single point with band energies (10 atoms, 48 k-points, bands at 12 k-points): 75 s on 16 vCPUs (AMD EPYC).", "Together these used 29 vCPU-minutes."]}}